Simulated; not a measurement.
{"formula": "Sr2Ga", "space_group": "C2/m", "property": "relaxed structure and formation energy", "method": {"name": "r²SCAN", "program": "dft", "known_error": "On alloys and other crystals with few anions or none in our tests, it missed measured formation enthalpies by 0.05 eV per atom and volumes by 1.5% on average. Its competing phases and elements may have used any of our builds. Put on one zero, their energies agreed within 0.13 meV per atom in nine of ten, but about one magnetic run in fifty ended in another state."}, "notes": ["A learned potential took the relaxation's first steps, and DFT finished it. No distortion of lower symmetry was looked for, except any that an order of spins or orbitals brings, so the crystal may be unstable against one.", "The states at the Fermi level are averaged over about 0.1 eV.", "A label such as Sr1 counts that element's sites, in the structure's order.", "The formation energy is relative to fcc Sr (ferromagnetic in r²SCAN, unlike the real metal; the moments lower that metal by about 8 meV per Sr atom) and α-Ga."], "values": {"formation_energy_eV_per_atom": -0.299, "cohesive_energy_eV_per_atom": 2.44, "band_gap_eV": 0.0, "states_at_fermi_level_per_eV_per_atom": 0.53, "unenhanced_sommerfeld_coefficient_mJ_per_K2_per_mol_of_atoms": 1.24, "density_g_per_cm3": 3.44, "volume_Å3_per_atom": 39.41, "magnetic_order": "antiferromagnetic", "kind_of_order_is_decided_in_this_method": true, "net_moment_μB_per_formula_unit": 0.0, "dimensions_of_bonding": 3, "is_polar": false, "nearest_neighbours_Å": {"Ga–Ga": 2.61, "Sr–Ga": 3.33}, "neighbours": {"Sr1": "4 Ga (2 at 3.33 and 2 at 3.36 Å) and 7 Sr at 3.94 to 4.34 Å", "Sr2": "3 Ga (2 at 3.36 and 1 at 3.44 Å) and 9 Sr at 3.87 to 4.34 Å", "Ga": "1 Ga at 2.61 Å and 7 Sr (2 at 3.33, 4 at 3.36 and 1 at 3.44 Å)"}, "energy_above_hull_meV_per_atom": null}, "structure": {"cell": {"a": 13.584, "b": 4.745, "c": 9.001, "beta": 125.41}, "sites": [["Sr", "4i", 0.0743, 0, 0.3664], ["Sr", "4i", 0.314, 0, 0.9052], ["Ga", "4i", 0.3937, 0, 0.3438]], "relaxed_in": "r²SCAN", "before_relaxation": {"source": "a calculated one from the Alexandria database", "space_group": "C2/m", "cell": {"a": 14.04, "b": 4.467, "c": 9.373, "beta": 126.08}, "sites": [["Sr", "4i", 0.0791, 0, 0.3757], ["Sr", "4i", 0.3202, 0, 0.9118], ["Ga", "4i", 0.3876, 0, 0.3355]]}}, "notes_on_the_results": {"notes": ["The energy above the hull has no value, since the competing phases weren't searched for spins that no one atom holds, which could lower them too. Nor were the elements, so the formation energy may be too low. Another structure of this formula, one from Alexandria in space group C2/m too but with its atoms arranged differently, lies 47 meV per atom below the crystal's state without spin.", "The spin density's absolute value adds up to 0.69 μB per formula unit, and the moments within atomic spheres, without their signs, to 0.02. Before it's relaxed, this state lies 9.6 meV per atom below the one without spin. DFT often gives a metal weak moments that the real one lacks, so this one's may not be real.", "The lowest ferrimagnetic state lies 2.4 meV per atom above this one, with the full k-points and before either is relaxed."]}, "run_times": {"relaxation_and_ground_state": ["The learned potential PET-MAD, first guess at the structure, which DFT may not use (6 atoms): 17 s on 4 vCPUs (Intel Xeon).", "r²SCAN single point, 7 runs (6 atoms): from 13 s (160 k-points, light settings) to 3.7 min (160 k-points, spin-polarised, light settings) on 4 vCPUs (Intel Xeon), summing to 11 min.", "r²SCAN single point, 2 runs (12 atoms, 80 k-points, spin-polarised, light settings): 7 to 23 s each on 16 vCPUs.", "r²SCAN relaxation, 2 runs (6 atoms): 16 s (180 k-points, 7 steps) and 44 s (432 k-points, 6 steps) on 16 vCPUs (Intel Xeon).", "r²SCAN single point, 18 runs: from 9 s (6 atoms, 80 k-points, light settings) to 4.5 min (12 atoms, 216 k-points, spin-polarised) on 4 vCPUs (Intel Xeon), summing to 18 min.", "r²SCAN relaxation (12 atoms, 84 k-points, spin-polarised, 7 steps): 6.5 min on 4 vCPUs (Intel Xeon).", "r²SCAN relaxation (12 atoms, 216 k-points, spin-polarised, 2 steps): 1.7 min on 16 vCPUs (Intel Xeon).", "r²SCAN single point with band energies (12 atoms, 216 k-points, bands at 152 k-points, spin-polarised): 60 s on 16 vCPUs (Intel Xeon).", "Together these used 3.5 vCPU-hours."]}}